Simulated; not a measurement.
{"series": "Selective deposition: each precursor, with no inhibitor, on two surfaces. The first is bare Mo(110), and the second is amorphous Si₃N₄ with 4.3 NH₂ and 4.3 NH per nm²", "what_changes": "the precursor", "about": "These values are gathered from the members' own records, and the series may have further members that aren't given here. A pair of members is compared in the methods that have both. The methods disagree on it if two put it in opposite orders, each by more than any stated margin, and it's otherwise too close to tell if one is within that margin. Signs are counted likewise. A percentage is null where the mean size is within the margin. Agreement between methods doesn't show that they're right.", "quantities": [{"quantity": "log₁₀ of the precursor's uptake on the first surface over that on the second, at 250 °C", "methods_and_checks": ["Plane-wave PAW DFT, on periodic slabs. Learned potentials quenched any glass and proposed the poses and paths, and r²SCAN+rVV10 refined the lowest, so it gives the structures, bond lengths and charges. The other functionals' energies are single points on those structures, with hybrids only where the slab has a gap. A lower pose or path may exist, and only a few sorts of first reaction were searched. Rates are by transition-state theory, with the precursor at 10 Pa, and some vibrations only estimated. They can't exceed the collisions, so methods that reach that limit agree whatever their barriers. The precursor's uptake is how often an empty site gains it for at least a second. Where the bound molecule stays that long, every collision is assumed to count, less any that a calculated saddle before that state turns back. Otherwise it's the collisions times the chance of its likeliest reaction that leaves its central atom there. It has a range where a product can fall back or carry that atom off, or where the whole molecule, if it ignored its neighbours, would fill most sites but leaves within a second, as the further step that uses that state up takes a second or no time. Where r²SCAN+rVV10 has a by-product leave within that second, its calculated exit is the further step, and gives no range. A method that gives a member such a range has no value for it, so the tallies leave it out, and can overstate the agreement. An H that splits off on a metal is assumed not to return. rev-vdW-DF2 and optB88-vdW are close kin, so their agreement shows little. A star marks what is bound to the surface, and ·H a molecule or ligand that has taken up a hydrogen. This method's transition states missed our check against measurements: r²SCAN+rVV10 put 18 of 19, mostly of small molecules on silicon and metals, lower against the gas than experiments do, and was off by 0.38 eV on average (76% of their mean size, or 3.7 decades in a rate at 250 °C), and rev-vdW-DF2 by 0.30 eV (59%). A second check judged r²SCAN+rVV10's mean errors by pass marks that we fixed beforehand. Its measurements are mostly of small molecules, and its desorptions mostly of weakly bound ones, near 200 K. The 55 free-energy barriers to desorption from metals were 22% off, mostly too high, which passes, but is no better than guessing one value for all (rev-vdW-DF2 was 30% off, mostly too low, and misses). Without Au and Ag r²SCAN+rVV10's error is 32%, which would miss. The 31 on bare oxides and graphite were 18% off, which passes (rev-vdW-DF2 was 29% off, and misses). The 20 prefactors of desorption were 1.5 decades off, mostly too high, which only just passes, but is no better than guessing one value for all. The 16 free-energy barriers to a first reaction on metals were 26% off, mostly too low, which misses (rev-vdW-DF2 was 26% off, mostly too low, and misses). The 14 free-energy barriers to a layer's decomposition on metals were 51% off, mostly too high, which misses, and is no better than guessing one value for all (rev-vdW-DF2 was 50% off, and misses). The worst was four times too high, in a perfect layer that left its fragments no free site, and 3 more layers gave no value. The 10 chances that a precursor reacts at a collision were 4.2 decades off, too high in 8, which misses, and is no better than guessing one value for all (rev-vdW-DF2 was 4.0 decades off, too high in 8, and misses). About half of those references are our estimates from the dose that saturates a face, whereas the calculation is for its best site. The 12 chances that H₂ or CH₄ reacts at a collision with a metal were 1.6 decades off, too high in 12, which passes (rev-vdW-DF2 was 1.0 decades off, too high in 10, and passes). The 43 full layers' densities were 27% off, which misses. On metals the outcome was right for 42 of 43 molecules that react on heating, and 18 of 27 that leave whole, which misses. Another 5 of its slowest cases hadn't ended. No rate was checked for a precursor of Mo, Ru or Hf, on a native oxide, or for any precursor on a layer. Such calculations failed our test of whether they predict a measured selectivity. A kinetic rule, which we fixed beforehand, turned their energies into a call of growth on one surface, on the other, or with no selectivity. It was right for 22 of 50 published cases (44%), where always saying “no selectivity” is right for 25. Of the 25 selective cases it got 6 and had 3 backwards, and it called 9 of the other 25 selective. Where all the functionals agreed it was right for 19 of 38. On 24 further cases it got 11, as does that same guess. This tests the slabs, the energies and that rule together, and says nothing of any one energy's accuracy. The simpler comparisons of rates that are given here weren't tested themselves, and neither they nor the methods' agreement should be read as a forecast of whether or where a film grows. Each surface is one small, ideal patch, which is taken to stay as it is. A rate is that of the most reactive site that was found, however scarce, so a face with few such sites can seem as reactive as one with many. Steps, grain boundaries, dirt, later reactions, the precursor's decomposition in the gas and the growth of nuclei are left out, so a ratio of first steps' rates isn't a film's selectivity."], "members": [{"member": "Mo(CO)₆ [hexacarbonylmolybdenum]", "note": "By r²SCAN+rVV10, on Mo(110) the precursor binds by 5.4 eV and stays, and is assumed to be taken up at every collision, which is an upper limit, as any barrier on its way in is left out. On Mo(110) its bound state already has a bond far longer than in the gas, and so is partly reacted. On Si₃N₄ the precursor is taken up by reacting (Mo(CO)₆ → Mo(CO)₅* + CO), at about 10^-6 s⁻¹. Its calculated uptake is at least tenfold faster on Mo(110) by all 3 methods. Its binding on Mo(110) has these doubts. The bound molecule has a bond far longer than in the gas (Mo–C, by 22%), so it's only loosely called whole.", "r²SCAN+rVV10": 10.3, "rev-vdW-DF2": 11.5, "optB88-vdW": 9.2}, {"member": "Mo(MeCp)(CO)₂(NO) [dicarbonyl(methylcyclopentadienyl)(nitrosyl)molybdenum]", "note": "By r²SCAN+rVV10, on Mo(110) the precursor binds by 6.8 eV and stays, and is assumed to be taken up at every collision, which is an upper limit, as any barrier on its way in is left out. On Mo(110) its bound state already has a bond far longer than in the gas, and so is partly reacted. On Si₃N₄ the precursor is taken up by reacting (Mo(MeCp)(CO)₂(NO) → Mo(MeCp)(CO)(NO)* + CO), at about 10^-6 s⁻¹. Its calculated uptake is at least tenfold faster on Mo(110) by all 3 methods. Its binding on Mo(110) has these doubts. The bound molecule has a bond far longer than in the gas (N–O, by 24%), so it's only loosely called whole. Its binding on Si₃N₄ has these doubts. D3's coefficients for Mo switch near these structures, by a step of about 0.09 eV for each such atom, so HSE06-D3(BJ)'s values are less sure.", "r²SCAN+rVV10": 10.3, "rev-vdW-DF2": 11.5, "optB88-vdW": 9.0}, {"member": "Mo(NMe₂)₄ [tetrakis(dimethylamido)molybdenum]", "note": "By r²SCAN+rVV10, on Mo(110) the precursor binds by 4.3 eV and stays, and is assumed to be taken up at every collision, which is an upper limit, as any barrier on its way in is left out. On Mo(110) its bound state already has a bond far longer than in the gas, and so is partly reacted. On Si₃N₄ the precursor is taken up by reacting (N–H* + Mo(NMe₂)₄ → N–Mo(NMe₂)₃* + HNMe₂), at about 10^-2 s⁻¹. Its calculated uptake is at least tenfold faster on Mo(110) by all 3 methods. Its binding on Mo(110) has these doubts. The bound molecule has a bond far longer than in the gas (Mo–N, by 21%), so it's only loosely called whole. Its binding on Si₃N₄ has these doubts. D3's coefficients for Mo switch near these structures, by a step of about 0.11 eV for each such atom, so HSE06-D3(BJ)'s values are less sure. Its reaction on Si₃N₄ has these doubts. The total spin changes on its way, and that crossing wasn't calculated. ", "r²SCAN+rVV10": 5.7, "rev-vdW-DF2": 7.2, "optB88-vdW": 4.2}, {"member": "Mo(NtBu)₂(NMe₂)₂ [bis(tert-butylimido)bis(dimethylamido)molybdenum]", "note": "By r²SCAN+rVV10, on Mo(110) the precursor binds by 5.3 eV and stays, and is assumed to be taken up at every collision, which is an upper limit, as any barrier on its way in is left out. On Si₃N₄ the precursor is taken up by reacting (N–H* + Mo(NtBu)₂(NMe₂)₂ → N–Mo(NtBu)₂(NMe₂)* + HNMe₂), at about 10^-1 s⁻¹. Its calculated uptake is at least tenfold faster on Mo(110) by all 3 methods. It's over 1 s⁻¹ on both by optB88-vdW.", "r²SCAN+rVV10": 5.5, "rev-vdW-DF2": 7.3, "optB88-vdW": 4.0}, {"member": "Mo(cht)(CO)₃ [tricarbonyl(cycloheptatriene)molybdenum]", "note": "By r²SCAN+rVV10, on Mo(110) the precursor binds by 5.9 eV and stays, and is assumed to be taken up at every collision, which is an upper limit, as any barrier on its way in is left out. On Mo(110) its bound state already has a bond far longer than in the gas, and so is partly reacted. On Si₃N₄ the precursor is taken up by reacting (Mo(cht)(CO)₃ → Mo(cht)(CO)₂* + CO), at about 10^-8 s⁻¹, or at very roughly 10^-3 s⁻¹ if the product of another path (N–H* + Mo(cht)(CO)₃ → N–Mo(CO)₃(cht·H)*), which can fall back, is used up at once. Its calculated uptake is at least tenfold faster on Mo(110) by all 3 methods. Its binding on Mo(110) has these doubts. The bound molecule has a bond far longer than in the gas (Mo–C, by 48%), so it's only loosely called whole. Its binding, and the barriers that count from it, are those of a molecule that has already opened or partly come apart. Its binding on Si₃N₄ has these doubts. D3's coefficients for Mo switch near these structures, by a step of about 0.12 eV for each such atom, so HSE06-D3(BJ)'s values are less sure. The loss of its triene wasn't among the sorts that were searched, and might be faster than any that is given."}, {"member": "MoCl₅ [molybdenum pentachloride]", "note": "By r²SCAN+rVV10, on Mo(110) the precursor binds by 6.8 eV and stays, and is assumed to be taken up at every collision, which is an upper limit, as any barrier on its way in is left out. On Si₃N₄ the precursor binds by 2.5 eV and stays, and is assumed to be taken up at every collision, which is an upper limit, as any barrier on its way in is left out. Its calculated uptake is within tenfold on the two by all 3 methods. It's over 1 s⁻¹ on both by all 3 methods. Its binding on Mo(110) has these doubts. The search for poses also met a reacted state (MoCl₅ → MoCl₃* + Cl* + Cl*) at about -7.7 eV in r²SCAN+rVV10, below the bound molecule and every product on the surface that is given. No path to it is given, so the molecule may be held more firmly than these values and rates suggest. Its binding on Si₃N₄ has these doubts. One of the face's protons moved to, or well towards, another atom under the bound molecule. The binding includes that, and no barrier to it was searched for.", "r²SCAN+rVV10": 0.0, "rev-vdW-DF2": 0.0, "optB88-vdW": 0.0}, {"member": "MoCp₂H₂ [bis(cyclopentadienyl)dihydridomolybdenum]", "note": "By r²SCAN+rVV10, on Mo(110) the precursor binds by 3.6 eV and stays, and is assumed to be taken up at every collision, which is an upper limit, as any barrier on its way in is left out. On Mo(110) its bound state already has a bond far longer than in the gas, and so is partly reacted. On Si₃N₄ the precursor is taken up by reacting (N–H* + MoCp₂H₂ → N–MoH₂(C₅H₅)* + CpH), at under 10^-10 s⁻¹. Its calculated uptake is at least tenfold faster on Mo(110) by all 3 methods. Its binding on Mo(110) has these doubts. The bound molecule has a bond far longer than in the gas (Mo–C, by 85%), so it's only loosely called whole. Its binding, and the barriers that count from it, are those of a molecule that has already opened or partly come apart.", "r²SCAN+rVV10": 18.7, "rev-vdW-DF2": 18.3, "optB88-vdW": 16.1}, {"member": "MoOF₄ [tetrafluorooxomolybdenum]", "note": "By r²SCAN+rVV10, on Mo(110) the precursor is taken up by reacting (MoOF₄ → MoOF₃* + F*), at about 10^4 s⁻¹. On Mo(110) DFT didn't search for a barrier on the way to that path's start, so the rate may be too high. On Si₃N₄ the precursor is taken up by reacting (N–H* + MoOF₄ → N–MoOF₃* + HF), at about 10^4 s⁻¹. Its calculated uptake is within tenfold on the two by all 3 methods. It's over 1 s⁻¹ on both by all 3 methods. Its binding on Mo(110) has these doubts. No bound state of the whole molecule was found, as the poses that DFT relaxed reacted. Its reaction on Mo(110) has these doubts. Its reaction energy is that of a lower form of the product, to which no way was calculated. Its binding on Si₃N₄ has these doubts. In r²SCAN+rVV10 the bound molecule closes the slab's gap, so part of an electron has probably moved between them, and the binding may depend more than usual on the cell and the functional.", "r²SCAN+rVV10": 0.0, "rev-vdW-DF2": 0.0, "optB88-vdW": 0.0}, {"member": "MoO₂(acac)₂ [bis(acetylacetonato)dioxomolybdenum]", "note": "By r²SCAN+rVV10, on Mo(110) the precursor binds by 6.3 eV and stays, and is assumed to be taken up at every collision, which is an upper limit, as any barrier on its way in is left out. On Mo(110) its bound state already has a bond far longer than in the gas, and so is partly reacted. On Si₃N₄ the precursor is taken up by reacting (N–H* + MoO₂(acac)₂ → N–MoO₂(acac)* + Hacac), at about 10^2 s⁻¹. On Si₃N₄ that reaction may have an easier way than the one that is given, so the rate may be too low. Its calculated uptake is at least tenfold faster on Mo(110) by r²SCAN+rVV10 and rev-vdW-DF2, but within tenfold on the two by optB88-vdW. It's over 1 s⁻¹ on both by all 3 methods. Its binding on Mo(110) has these doubts. The bound molecule has a bond far longer than in the gas (Mo–O, by 22%), so it's only loosely called whole. One of its paths starts from a minimum at about -6.7 eV in r²SCAN+rVV10, which lies below the bound molecule but wasn't counted as whole. A molecule that settles there is held more firmly, and may face higher barriers, than is given. Its binding on Si₃N₄ has these doubts. D3's coefficients for Mo switch near these structures, by a step of about 0.13 eV for each such atom, so HSE06-D3(BJ)'s values are less sure. Its reaction on Si₃N₄ has these doubts. Another proposed path, which might be lower, came to nothing in DFT.", "r²SCAN+rVV10": 2.2, "rev-vdW-DF2": 3.8, "optB88-vdW": 0.8}, {"member": "MoO₂Br₂ [dibromodioxomolybdenum]", "note": "By r²SCAN+rVV10, on Mo(110) the precursor binds by 5.7 eV and stays, and is assumed to be taken up at every collision, which is an upper limit, as any barrier on its way in is left out. On Mo(110) its bound state already has a bond far longer than in the gas, and so is partly reacted. On Si₃N₄ the precursor is taken up by reacting (N–H* + MoO₂Br₂ → N–MoO₂Br* + HBr (one of its paths)), at about 10^4 s⁻¹. Its calculated uptake is within tenfold on the two by all 3 methods. It's over 1 s⁻¹ on both by all 3 methods. Its binding on Mo(110) has these doubts. The bound molecule has a bond far longer than in the gas (Mo–O, by 23%), so it's only loosely called whole. Its reaction on Si₃N₄ has these doubts. Bonds other than its own changed too, and the energies include that. At its path's end the HBr has given its proton to another atom, so its desorption energy includes its forming again.", "r²SCAN+rVV10": 0.0, "rev-vdW-DF2": 0.0, "optB88-vdW": 0.0}]}, {"quantity": "the precursor's binding energy on the first clean surface less that on the second, in eV, which is negative where the first binds it more strongly"}]}